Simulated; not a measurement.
{"formula": "CuSbS2", "space_group": "Cc", "property": "Bader charges", "method": {"name": "r²SCAN, with Bader's analysis of the density", "program": "our DFT code", "known_error": "In our tests on over 100 crystals, our DFT code's and VASP's mean charges of an element differed by 0.01 e in the median, and by about 0.3 e at most, in perchlorates, where our DFT code's match a calculation with all the electrons."}, "notes": ["Sites are numbered by element in the order of the structure's list, and are given only where an element's atoms differ by 0.05 e or more.", "A Bader charge is not an oxidation state: in a salt it's usually smaller, and in an alloy it also counts how the atoms share the space.", "Our own script averages the atoms' charges, and gives any maximum of the density on a bond between two like atoms of a non-metal or metalloid to those atoms.", "The values leave out spin–orbit coupling.", "The remaining notes are on the crystal's structure and ground state.", "r²SCAN puts Cu's and Ag's filled d levels too high, so such a compound's gap is typically 0.6 to 1.1 eV too narrow, and can close."], "structure": {"cell": {"a": 11.746, "b": 4.793, "c": 12.557, "beta": 102.54}, "sites": [["Cu", "4a", 0, 0.0225, 0], ["Cu", "4a", 0.0268, 0.4784, 0.2788], ["Sb", "4a", 0.2572, 0.4473, 0.6308], ["Sb", "4a", 0.2526, 0.0689, 0.8665], ["S", "4a", 0.0998, 0.2408, 0.1577], ["S", "4a", 0.1338, 0.2724, 0.4452], ["S", "4a", 0.3715, 0.2105, 0.0506], ["S", "4a", 0.4065, 0.2588, 0.3399]], "relaxed_in": "r²SCAN", "starting_structure": "a guess, made by putting other elements into another crystal's structure, and relaxing or resizing it with learned potentials"}, "values": {"mean_charges_e": {"Cu": 0.52, "Sb": 1.16, "S": -0.84}, "charges_of_unlike_sites_e": {"S1": -0.86, "S2": -0.84, "S3": -0.81, "S4": -0.85}, "mean_basin_volumes_Å3": {"Cu": 14.6, "Sb": 23.2, "S": 24.2}}, "ground_state": {"method": "r²SCAN", "program": "our DFT code", "energy_above_hull_meV_per_atom": 35, "magnetic_order": "none"}, "notes_on_the_results": {"notes": ["The remaining notes are on the crystal's structure and ground state.", "Another structure of this formula, a measured one (COD 9009503) in space group Pnma, lies 28 meV per atom below the crystal."]}, "run_times": {"this_property": ["Our DFT code, r²SCAN single point with Bader charges (16 atoms, 120 k-points): 36 s on 16 vCPUs (Intel Xeon)."]}}